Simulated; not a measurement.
{"step": "BHN(C(CH3)(NCH3))(CH3)* → BN(C(CH3)(NCH3))(CH3)* + H*", "face": "Cu(111)", "about": "Part of a network of reactions for the thermal atomic layer deposition of Cu on itself. The slab was cut from the crystal at rev-vdW-DF2's lattice (a = 3.608 Å), and is 6.2 Å thick, with its lowest 50% of atoms held. In rev-vdW-DF2's tests of this slab with Cl, CO and an adatom, a finer k-mesh than the energies' moved an energy of adsorption by up to 0.02 eV (1.4%), a wider cell (where the site was the same) by 0.03 eV (2.2%), and more held layers by 0.04 eV (3.0%), where the percentages are of those energies' mean size.", "method": "Plane-wave PAW DFT in our DFT code. rev-vdW-DF2 made the structures and vibrations, from starts that learned potentials proposed, and r²SCAN+rVV10, optB88-vdW and RPBE are single points on those structures. optB88-vdW is close kin to rev-vdW-DF2, so their agreement shows little, and RPBE has no dispersion, so it binds large fragments too weakly. A star marks what is adsorbed. Each fragment is alone in its cell on a clean face, where a film that grows is crowded and rough. Energies are electronic, with no zero-point energy unless they say so. The slab is Cu64, with its lowest 32 atoms held, in a cell of 0.90 nm² by 27.5 Å, with a dipole correction. Its k-mesh is 2×2 shifted for structures and 4×4 shifted for energies, which are extrapolated from a Gaussian smearing of 0.2 eV. Each energy had a search for lower electronic states. rev-vdW-DF2's also tested for a magnet, and the other methods have spin only where it found one. Wavenumbers are with the slab held still, so by the reduced mass the stretch of a bond to one of its atoms is too low, by up to about half where that atom is much the lighter. Reactants and products are each at their lowest found, and apart, from runs that aren't among those timed here. Atoms count as bonded within 1.22 times the sum of their covalent radii plus 0.1 Å, and hollows of different stacking aren't told apart.", "search": "The learned potential PET-MAD began 18 scans and 40 guesses with the bonds half made, and refined the lowest, which it also tried at 24 other places. Another learned potential climbed from 32 copies of the lowest tops. DFT tried 2 of the lowest paths, and a lower one may exist. Moves between sites and conformers are taken to be faster than the step. One calculator jumped between all these structures, which is the likely cause of any warning on its trajectory's energy.", "known_errors": ["Against 15 barriers of small molecules on Ru, Rh, Ir and NiAl, derived from measurements (three are those of functionals that match molecular beams, one of them RPBE), the mean absolute error was 0.41 eV (46% of the mean size) in rev-vdW-DF2, 0.50 (55%) in r²SCAN+rVV10, 0.35 (39%) in optB88-vdW and 0.16 (18%) in RPBE. On average rev-vdW-DF2 put the 7 from the gas 0.56 eV (77%) too low, the 5 splittings on the surface 0.29 eV (31%) too low and the 3 recombinations 0.28 eV (22%) too high. In rev-vdW-DF2, 29 differences between them of over 0.2 eV (0.87 on average) were 58% off, and 86% had the right sign. So rev-vdW-DF2 missed our pass mark (0.2 eV and 25%, with differences under 50% off and 85% right in sign). RPBE met it. Trends between faces are barely tested. No measured case had a halogen, a precursor or a large ligand, or was on Mo or a silicide.", "A random 162 steps were searched again on PET-MAD alone, about three times as hard and from another seed. In rev-vdW-DF2 its top was over 0.1 eV lower (about 14% of a typical barrier) in 24, and that much higher in 11. Only 10 of the lower ones were converged saddles that lead to the products, and those were at most 0.5 eV lower.", "As a test of the program alone, VASP made r²SCAN+rVV10 single points on the same structures for 1099 steps of smaller fragments without spin. Its barriers differed from our DFT code's by a mean 0.004 eV (0.6% of their mean size), and by at most 0.03."], "outcome": "The top is a saddle that was converged on DFT's forces, with a negative curvature along its mode. DFT relaxations from its two sides gave the structures before and after it. Those could stop at 0.05 eV/Å, so either may be a shelf and no true minimum.", "top_above_the_reactants_eV": {"rev-vdW-DF2": 0.34, "r²SCAN+rVV10": 0.32, "optB88-vdW": 0.39, "RPBE": 0.28, "range": "0.11 eV, 33% of their mean size (0.07 eV without RPBE)"}, "reaction_energy_eV": {"rev-vdW-DF2": -0.01, "r²SCAN+rVV10": -0.05, "optB88-vdW": 0.02, "RPBE": -0.08, "range": "0.10 eV, of values near zero (0.07 eV without RPBE)", "signs": "too near zero to tell"}, "rates": {"about": "By transition-state theory, at kT/h over the highest in free energy of the top and the two sides, with no tunnelling, diffusion or count of equivalent paths. Where two fragments meet, a constant is per site, and is to be multiplied by both coverages. The adsorbate's atoms vibrate harmonically on a rigid slab, with imaginary modes and those under 50 cm⁻¹ raised to that, which understates the entropy of what is loosely bound.", "°C": [200, 300, 400], "forward": {"rev-vdW-DF2_zero_point_change_to_the_top_eV": -0.13, "rev-vdW-DF2_prefactor_over_the_top_at_300_°C_per_s": "4.7e+13", "log10_rate_constant_per_s": {"rev-vdW-DF2": [11.4, 11.9, 12.2], "r²SCAN+rVV10": [11.6, 12.0, 12.3], "optB88-vdW": [10.9, 11.4, 11.8], "RPBE": [12.0, 12.4, 12.7], "range": [1.1, 1.0, 0.9], "range_without_RPBE": [0.7, 0.6, 0.5]}}, "backward": {"rev-vdW-DF2_zero_point_change_to_the_top_eV": -0.05, "rev-vdW-DF2_prefactor_over_the_top_at_300_°C_per_s": "1.3e+13", "log10_rate_constant_per_s": {"rev-vdW-DF2": [10.0, 10.6, 11.0], "r²SCAN+rVV10": [9.7, 10.3, 10.8], "optB88-vdW": [9.7, 10.4, 10.8], "RPBE": [9.8, 10.5, 10.9], "range": [0.3, 0.3, 0.2], "range_without_RPBE": [0.3, 0.3, 0.2]}}}, "in_rev-vdW-DF2": {"apart": {"BHN(C(CH3)(NCH3))(CH3)*": "B to 3 Cu; H to 1 Cu; N to 1 Cu", "BN(C(CH3)(NCH3))(CH3)*": "B to 4 Cu; N to 1 Cu", "H*": "H to 3 Cu"}, "along_the_path": {"before": {"eV_against_the_top_on_the_structures_mesh": -0.18, "parting_B1–H2_Å": 1.29, "bonded": "B to 3 Cu; H to 1 Cu; N to 1 Cu"}, "top": {"eV_against_the_top_on_the_structures_mesh": 0.0, "parting_B1–H2_Å": 1.79, "bonded": "B to 4 Cu; H to 2 Cu; N to 1 Cu"}, "after": {"eV_against_the_top_on_the_structures_mesh": -0.08, "parting_B1–H2_Å": 2.45, "bonded": "B to 3 Cu; H to 3 Cu; N to 1 Cu"}}, "at_the_top": {"bonds_to_the_slab_Å": {"B1–Cu(s)": [1.96, 1.99, 2.34, 2.35], "H2–Cu(s)": [1.73, 1.78], "N13–Cu(s)": [2.04]}, "own_bonds_Å": {"B1–N3": 1.45, "N3–C4": 1.46, "N3–C8": 1.37, "C8–C9": 1.5, "C8–N13": 1.31, "N13–C14": 1.46}, "bader_charge_e": -0.21, "bader_charges_e": {"B1": 0.71, "N3": -1.45, "C4": 0.33, "C8": 1.02, "C9": 0.02, "N13": -1.1, "C14": 0.32}, "work_function_eV": {"clean": 5.02, "with_it": 3.24}, "d_band_centre_of_the_bonded_atoms_when_clean_eV": -2.44, "largest_move_of_a_slab_atom_Å": 0.47, "wavenumbers_cm-1": "504i 39 45 56 67 98 158 164 169 212 218 289 299 399 403 464 533 562 584 715 778 939 1005 1022 1051 1072 1092 1095 1110 1140 1252 1336 1359 1385 1411 1413 1426 1433 1444 1448 1459 1548 2891 2926 2948 2954 2964 2991 3023 3027 3064", "structure_Å": "B1 0.00 0.00 1.32; H2 1.69 0.51 1.06; N3 -0.19 0.01 2.75; C4 0.81 -0.63 3.61; H5 1.71 -0.81 3.01; H6 1.08 0.02 4.46; H7 0.46 -1.60 3.99; C8 -1.34 0.54 3.28; C9 -1.57 0.42 4.76; H10 -1.16 -0.52 5.15; H11 -1.08 1.24 5.30; H12 -2.64 0.45 4.99; N13 -2.19 1.12 2.46; C14 -3.38 1.74 3.03; H15 -3.88 2.34 2.25; H16 -4.11 0.98 3.37; H17 -3.15 2.41 3.87; Cu(s) -0.76 -1.16 -0.07; Cu(s) -1.87 1.12 0.45; Cu(s) 1.76 -1.01 0.13; Cu(s) 0.62 1.31 -0.04"}}, "run_times": ["a search for a fragment's poses with the learned potential PET-MAD (81 atoms): 893 s on 16 vCPUs (AMD EPYC).", "a search for a step's saddles with the learned potential PET-MAD (81 atoms): 813 s on 16 vCPUs (AMD EPYC).", "rev-vdW-DF2 search for a saddle and its ends in our DFT code, with the learned potential PET-MAD choosing the steps (81 atoms): 1,769 s on 16 vCPUs (Intel Xeon).", "rev-vdW-DF2 relaxation of a slab in our DFT code (64 atoms): 33 s on 16 vCPUs (AMD EPYC).", "rev-vdW-DF2 single point on a slab in our DFT code, with a search for lower electronic states, 3 runs (64 to 81 atoms): 21 to 1,489 s each on 16 vCPUs (AMD EPYC, Intel Xeon).", "r²SCAN+rVV10 single point on a slab in our DFT code, with a search for lower electronic states, 2 runs (64 to 81 atoms): 349 to 425 s each on 16 vCPUs (Intel Xeon).", "optB88-vdW single point on a slab in our DFT code, with a search for lower electronic states, 2 runs (64 to 81 atoms): 93 to 155 s each on 16 vCPUs (AMD EPYC, Intel Xeon).", "RPBE single point on a slab in our DFT code, with a search for lower electronic states, 2 runs (64 to 81 atoms): 57 to 87 s each on 16 vCPUs (AMD EPYC, Intel Xeon).", "searches for saddles and their ends with a learned potential, and not DFT (81 atoms): 25 s on one shared H100.", "rev-vdW-DF2 force constants of an adsorbate by finite differences in our DFT code, 3 runs (81 atoms): 449 to 1,459 s each on 16 vCPUs (AMD EPYC, Intel Xeon)."]}